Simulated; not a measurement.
{"material": "MoAs2", "space_group": "C2/m (12)", "method": "Plane-wave PAW DFT in our DFT code, on a perfect, fully ordered crystal, which may really be disordered, or stable only at another pressure or temperature. The main method, r²SCAN, relaxed it at 0 K within its space group, and searched its primitive cell for a lower electronic or magnetic state. Its Fermi surface is in r²SCAN, PBEsol, LAK (the meta-GGA of Lebeda, Aschebrock and Kümmel), HSE06 and r²SCAN with spin–orbit coupling, all from that structure and any moments, with no further search. Spin–orbit coupling is left out unless it's named. The interpolated bands were cut into sheets at a row of energies, for a thermal mean at 295 K, and Chambers's formula was summed over the electrons' semiclassical orbits on them, without magnetic breakdown. Except in any section on phonons, the scattering isn't calculated. Every state is assumed to have either the same mean free path λ or the same relaxation time, whose size then cancels from the weak-field Hall coefficient.", "definitions": "The Hall tensor R is that of E = (R B) × J, and is negative for electrons. Its mean is a third of its trace. The Hall density is 1/|eR|, from that mean, and counts the carriers only for a single round pocket. ρλ is the resistivity times an equal path, and its mean is that of the mean conductivity. The Hall mobility is the size of the mean R over the mean resistivity, so in an anisotropic metal it mixes directions. It's left out where the anisotropy is extreme, or puts it above the mobility for every choice of axes. The ballistic conductance is per area of the named plane. x lies along a, y in the plane of a and b, and z at right angles to both.", "tests": "Our tests, as shares of a Hall tensor's largest component (or of 0.5e-10 m³/C, if that is more), for assumed scattering: in the main method, finer meshes and sheets moved about 4,000 metals' tensors at 0 K by a median 0.3%, about one in 100 by over 10%, and the worst by 56%. Our own sum over the triangles stands in for the orbits where the usual sheets failed, where ρλ differs over tenfold between directions, or where the tensors at 0 and 295 K lie very far apart. In PBEsol, VASP with BoltzTraP2 repeated 131 cells of up to 8 atoms within a median 2.5% for equal paths and 5% for equal times, though a tenth were over about 20% off, and the worst 73%. The finer settings moved the mean transverse magnetoresistance at 100 T nm by a median 0.3% of itself and up to 20%, where it's over 0.001%. HSE06's k-mesh is twice as coarse as the others', and neither it nor the phonons' meshes were tested.", "lab_check": "Our Hall coefficients missed their lab check, which was fixed beforehand for equal paths. In 15 nonmagnetic compounds at room temperature, two of them silicides and none an aluminide, the main method's differed from the measured ones by a median 59%, with one sign wrong, and 5 of 14 elements' signs were wrong too. For equal times the compounds' differed by 57%, with no sign wrong. With the phonons' own scattering they differed by 39%, with no sign wrong, in the 14 that gave a value. Most of the measurements are of films or were read off figures, and three doubtful ones were left out. Other studies of three of our worst misses, which we looked for only afterwards, differ from those used by up to tenfold and lie nearer to ours, so these figures may overstate our errors up to twofold.", "series": ["The As–Mo system: Hall coefficients"], "doubts": ["Some of these results are doubtful; see the notes after them."], "with_the_phonons'_scattering": "Its phonons weren't calculated, so its stability is unchecked too.", "Hall_coefficient_at_295_K_for_assumed_scattering_1e-10_m3_C": {"r²SCAN": {"equal_mean_free_paths": {"xx": -3.25, "xz": 1.79, "yy": -0.301, "zx": 3.76, "zz": -3.55, "mean": -2.37}, "equal_relaxation_times": {"xx": -0.868, "xz": 0.177, "yy": -1.8, "zx": 0.717, "zz": 0.566, "mean": -0.701}}, "PBEsol": {"equal_mean_free_paths": {"xx": -4.38, "xz": 1.86, "yy": -1.26, "zx": 3.92, "zz": -4.44, "mean": -3.36}, "equal_relaxation_times": {"xx": -1.84, "xz": 0.435, "yy": -1.6, "zx": 1.3, "zz": -0.436, "mean": -1.29}}, "LAK": {"equal_mean_free_paths": {"xx": -1.92, "xz": 1.76, "yy": -0.008, "zx": 3.81, "zz": -2.06, "mean": -1.33}, "equal_relaxation_times": {"xx": 0.151, "xz": 0.561, "yy": -2.93, "zx": 1.88, "zz": 1.97, "mean": -0.27}}, "HSE06": {"equal_mean_free_paths": {"xx": 2.66, "xz": 3.68, "yy": 2.12, "zx": 6.97, "zz": -0.284, "mean": 1.5}, "equal_relaxation_times": {"xx": 1.07, "xz": 1.87, "yy": -5.52, "zx": 4.63, "zz": 0.697, "mean": -1.25}}, "r²SCAN with spin–orbit coupling": {"equal_mean_free_paths": {"xx": -3.18, "xz": 1.9, "yy": -0.298, "zx": 4.21, "zz": -3.05, "mean": -2.18}, "equal_relaxation_times": {"xx": -0.384, "xz": 0.506, "yy": -2.02, "zx": 1.64, "zz": 1.52, "mean": -0.294}}}, "its_mean_for_equal_paths": {"sign": "The methods disagree on its sign.", "range_across_methods_1e-10_m3_C": 4.86, "as_percent_of_their_mean_size": 230.0, "equal_times_give_the_opposite_sign_in": ["HSE06"]}, "from_that_mean": {"r²SCAN": {"sign": "as of electrons", "Hall_density_1e22_per_cm3": 2.64, "Hall_density_per_atom": 0.447, "Hall_mobility_for_each_nm_of_path_cm2_V_s": 0.885}, "PBEsol": {"sign": "as of electrons", "Hall_density_1e22_per_cm3": 1.86, "Hall_density_per_atom": 0.315, "Hall_mobility_for_each_nm_of_path_cm2_V_s": 1.36}, "LAK": {"sign": "as of electrons", "Hall_density_1e22_per_cm3": 4.69, "Hall_density_per_atom": 0.795, "Hall_mobility_for_each_nm_of_path_cm2_V_s": 0.445}, "r²SCAN with spin–orbit coupling": {"sign": "as of electrons", "Hall_density_1e22_per_cm3": 2.87, "Hall_density_per_atom": 0.486, "Hall_mobility_for_each_nm_of_path_cm2_V_s": 0.796}}, "by_band_in_r²SCAN_for_equal_paths": {"about": "The bands near the Fermi level, upwards in energy, but for those with next to no part. Two that a screw axis sticks together on a face of the zone count as one.", "bands": [{"percent_of_the_conductivity": 50.6, "part_of_the_mean_Hall_coefficient_1e-10_m3_C": 5.96}, {"percent_of_the_conductivity": 49.4, "part_of_the_mean_Hall_coefficient_1e-10_m3_C": -8.33}]}, "magnetoresistance": {"about": "The rise of the resistivity in a field, in % and to no finer than 0.001, for equal paths. It depends only on the field times the path. A mean is over fields and currents along x, y and z. These values have no lab check.", "transverse_mean": {"r²SCAN": {"100 T nm": 1.1, "1000 T nm": 41.0}, "PBEsol": {"100 T nm": 1.3, "1000 T nm": 47.0}, "LAK": {"100 T nm": 0.88, "1000 T nm": 37.0}, "HSE06": {"100 T nm": 0.81, "1000 T nm": 36.0}, "r²SCAN with spin–orbit coupling": {"100 T nm": 1.0, "1000 T nm": 40.0}}, "longitudinal_mean": {"r²SCAN": {"100 T nm": 0.59, "1000 T nm": 19.0}, "PBEsol": {"100 T nm": 0.64, "1000 T nm": 21.0}, "LAK": {"100 T nm": 0.47, "1000 T nm": 16.0}, "HSE06": {"100 T nm": 0.43, "1000 T nm": 14.0}, "r²SCAN with spin–orbit coupling": {"100 T nm": 0.53, "1000 T nm": 18.0}}, "in_r²SCAN_at_100_T_nm": {"field along x": {"current along x": 0.79, "current along y": 1.6, "current along z": 1.0}, "field along y": {"current along x": 1.5, "current along y": 0.7, "current along z": 0.81}, "field along z": {"current along x": 0.83, "current along y": 0.79, "current along z": 0.29}}}, "Fermi_surface": {"r²SCAN": {"rho_lambda_1e-16_ohm_m2": {"xx": 35.6, "xz": 4.06, "yy": 46.9, "zx": 4.06, "zz": 16.6, "mean": 26.8}, "mean_speed_1e5_m_s": 4.29, "ballistic_conductance_1e15_S_m2": {"(001)": 0.381, "(100)": 0.253, "(010)": 0.196, "(110)": 0.209, "(101)": 0.335, "(011)": 0.245, "(111)": 0.259}}, "PBEsol": {"rho_lambda_1e-16_ohm_m2": {"xx": 32.3, "xz": 3.09, "yy": 43.3, "zx": 3.09, "zz": 15.3, "mean": 24.7}, "mean_speed_1e5_m_s": 4.1, "ballistic_conductance_1e15_S_m2": {"(001)": 0.412, "(100)": 0.28, "(010)": 0.213, "(110)": 0.226, "(101)": 0.366, "(011)": 0.265, "(111)": 0.283}}, "LAK": {"rho_lambda_1e-16_ohm_m2": {"xx": 41.2, "xz": 5.74, "yy": 51.4, "zx": 5.74, "zz": 18.8, "mean": 29.9}, "mean_speed_1e5_m_s": 4.33, "ballistic_conductance_1e15_S_m2": {"(001)": 0.34, "(100)": 0.22, "(010)": 0.176, "(110)": 0.187, "(101)": 0.294, "(011)": 0.22, "(111)": 0.23}}, "HSE06": {"rho_lambda_1e-16_ohm_m2": {"xx": 49.7, "xz": 6.53, "yy": 67.7, "zx": 6.53, "zz": 23.5, "mean": 37.6}, "mean_speed_1e5_m_s": 4.72, "ballistic_conductance_1e15_S_m2": {"(001)": 0.27, "(100)": 0.181, "(010)": 0.134, "(110)": 0.146, "(101)": 0.234, "(011)": 0.173, "(111)": 0.183}}, "r²SCAN with spin–orbit coupling": {"rho_lambda_1e-16_ohm_m2": {"xx": 36.9, "xz": 3.94, "yy": 47.8, "zx": 3.94, "zz": 16.8, "mean": 27.3}, "mean_speed_1e5_m_s": 4.24, "ballistic_conductance_1e15_S_m2": {"(001)": 0.375, "(100)": 0.249, "(010)": 0.192, "(110)": 0.205, "(101)": 0.33, "(011)": 0.24, "(111)": 0.254}}}, "at_0_K": {"Hall_coefficient_1e-10_m3_C": {"r²SCAN": {"equal_mean_free_paths": {"xx": -3.35, "xz": 1.95, "yy": -0.161, "zx": 4.14, "zz": -3.51, "mean": -2.34}, "equal_relaxation_times": {"xx": -0.686, "xz": 0.099, "yy": -1.69, "zx": 0.547, "zz": 0.851, "mean": -0.509}}}, "largest_change_of_a_component_with_finer_meshes_and_sheets_in_r²SCAN": {"equal_mean_free_paths": {"1e-10_m3_C": 0.003, "percent_of_the_largest_component": 0.1}, "equal_relaxation_times": {"1e-10_m3_C": 0.007, "percent_of_the_largest_component": 0.4}}}, "copper_calculated_likewise": {"Hall_coefficient_at_295_K_1e-10_m3_C": {"with_the_phonons'_scattering": {"r²SCAN": -0.399, "PBEsol": -0.389, "RPBE": -0.477}, "equal_mean_free_paths": {"r²SCAN": -0.357, "PBEsol": -0.358, "LAK": -0.35, "HSE06": -0.375}, "equal_relaxation_times": {"r²SCAN": -0.452, "PBEsol": -0.453, "LAK": -0.444, "HSE06": -0.472}}, "transverse_magnetoresistance_at_100_T_nm_percent": {"r²SCAN": 0.027, "PBEsol": 0.027, "LAK": 0.027, "HSE06": 0.028}}, "structure_in_r²SCAN": {"conventional_cell": {"lengths_A": [9.0701, 3.3268, 7.7374], "angles_deg": [90.0, 119.33, 90.0]}, "primitive_vectors_A": [[4.5351, -1.6634, 0.0], [4.5351, 1.6634, 0.0], [-3.7895, 0.0, 6.7459]], "fractional_sites": [["Mo", 0.1541, 0.1541, 0.2021], ["Mo", 0.8459, 0.8459, 0.7979], ["As", 0.1457, 0.1457, 0.5316], ["As", 0.8543, 0.8543, 0.4684], ["As", 0.4029, 0.4029, 0.1047], ["As", 0.5971, 0.5971, 0.8953]]}, "notes_on_the_results": {"doubts": ["In HSE06 the program warned of a possible lower state, with a gap or unpaired spins, though true metals can get that warning too. None was searched for.", "For a field along at least one axis, the Hall coefficient's sign depends on the scattering.", "In r²SCAN its bands' parts of the mean Hall coefficient for equal paths nearly cancel, so unequal scattering could change even its sign.", "In r²SCAN its ρλ differs 3-fold between directions, so a polycrystal's Hall coefficient can lie far from this mean."]}, "run_times": ["r²SCAN relaxation of the crystal, with a search for lower electronic states, in our DFT code (6 atoms): 237 s on 32 vCPUs (AMD EPYC).", "r²SCAN Fermi sheets at 295 K, with their orbits in a magnetic field, in our DFT code (6 atoms): 88 s on 16 vCPUs (Intel Xeon).", "r²SCAN Fermi sheets at 0 K, with their orbits in a magnetic field, in our DFT code, 2 runs (6 atoms): 33 to 65 s each on 16 vCPUs (AMD EPYC).", "PBEsol Fermi sheets at 295 K, with their orbits in a magnetic field, in our DFT code (6 atoms): 61 s on 16 vCPUs (AMD EPYC).", "LAK Fermi sheets at 295 K, with their orbits in a magnetic field, in our DFT code (6 atoms): 78 s on 16 vCPUs (AMD EPYC 9755).", "HSE06 Fermi sheets at 295 K, with their orbits in a magnetic field, in our DFT code (6 atoms): 65 s on 16 vCPUs (AMD EPYC).", "r²SCAN with spin–orbit coupling Fermi sheets at 295 K, with their orbits in a magnetic field, in our DFT code (6 atoms): 132 s on 16 vCPUs (AMD EPYC)."]}